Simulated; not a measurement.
{"formula": "Hg2MoO4", "space_group": "C2/c", "property": "Bader charges", "method": {"name": "r²SCAN+rVV10, with Bader's analysis of the density", "program": "our DFT code", "known_error": "In our tests on over 100 crystals, our DFT code's and VASP's mean charges of an element differed by 0.01 e in the median, and by about 0.3 e at most, in perchlorates, where our DFT code's match a calculation with all the electrons."}, "notes": ["Sites are numbered by element in the order of the structure's list, and are given only where an element's atoms differ by 0.05 e or more.", "A Bader charge is not an oxidation state: in a salt it's usually smaller, and in an alloy it also counts how the atoms share the space.", "Our own script averages the atoms' charges, and gives any maximum of the density on a bond between two like atoms of a non-metal or metalloid to those atoms.", "The values leave out spin–orbit coupling.", "The remaining notes are on the crystal's structure and ground state.", "The gap in r²SCAN+rVV10 is typically 20 to 30% too narrow, by our tests."], "values": {"mean_charges_e": {"Hg": 0.65, "Mo": 2.79, "O": -1.02}, "charges_of_unlike_sites_e": {"O1": -1.1, "O2": -0.95}, "mean_basin_volumes_Å3": {"Hg": 23.9, "Mo": 9.2, "O": 13.7}}, "structure": {"cell": {"a": 8.694, "b": 11.555, "c": 4.885, "beta": 114.48}, "sites": [["Hg", "8f", 0.1403, 0.1075, 0.4822], ["Mo", "4e", 0, 0.6016, 0.25], ["O", "8f", 0.1345, 0.451, 0.1444], ["O", "8f", 0.1433, 0.305, 0.6983]], "relaxed_in": "r²SCAN+rVV10", "starting_structure": "a calculated one from the Materials Project"}, "ground_state": {"method": "r²SCAN+rVV10", "program": "our DFT code", "energy_above_hull_meV_per_atom": 0, "magnetic_order": "none"}, "run_times": {"this_property": ["Our DFT code, r²SCAN+rVV10 single point with Bader charges (14 atoms, 200 k-points): 11 s on 16 vCPUs (AMD EPYC)."]}}